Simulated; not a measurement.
{"formula": "Sc5PS4", "space_group": "Immm", "property": "electric field gradients and quadrupole couplings", "method": {"name": "r²SCAN", "program": "dft", "known_error": "In our tests on 74 crystals, 83 quadrupole couplings of various elements lay typically 10% from the measured ones, and within 25% four times in five, though small ones can be far off."}, "notes": ["The gradients are for atoms at rest. Vzz is the tensor's principal value of largest size. A coupling is the size of eQVzz/h, for the isotope's tabulated quadrupole moment Q (Stone, IAEA, INDC(NDS)-0833, 2021). A site's number counts its element's sites in the structure's order."], "caution": "Some of these results are doubtful; see the notes after them.", "structure": {"cell": {"a": 3.702, "b": 5.224, "c": 18.516}, "sites": [["Sc", "2a", 0, 0, 0], ["Sc", "4i", 0, 0, 0.2007], ["Sc", "4i", 0, 0, 0.4025], ["P", "2d", 0.5, 0, 0.5], ["S", "4j", 0.5, 0, 0.1011], ["S", "4j", 0.5, 0, 0.2999]], "relaxed_in": "r²SCAN", "starting_structure": "a calculated one from the Alexandria database"}, "values": {"sites": {"Sc1": {"Vzz_1e21_V_per_m2": -3.14, "asymmetry": 0.01, "Vzz_axis": "along b (towards a neighbouring P)", "isotope": "45Sc", "quadrupole_coupling_size_MHz": 16.7, "highest_NQR_line_MHz": 3.58}, "Sc2": {"Vzz_1e21_V_per_m2": 0.08, "asymmetry": 0.52, "Vzz_axis": "along b (towards a neighbouring S)", "isotope": "45Sc", "quadrupole_coupling_size_MHz": 0.423, "highest_NQR_line_MHz": 0.088}, "Sc3": {"Vzz_1e21_V_per_m2": 1.21, "asymmetry": 0.21, "Vzz_axis": "along b (towards a neighbouring S)", "isotope": "45Sc", "quadrupole_coupling_size_MHz": 6.41, "highest_NQR_line_MHz": 1.37}, "P": {"Vzz_1e21_V_per_m2": 0.52, "asymmetry": 0.49}, "S1": {"Vzz_1e21_V_per_m2": -0.43, "asymmetry": 0.3, "isotope": "33S", "quadrupole_coupling_size_MHz": 0.723, "highest_NQR_line_MHz": 0.367}, "S2": {"Vzz_1e21_V_per_m2": 0.2, "asymmetry": 0.92, "isotope": "33S", "quadrupole_coupling_size_MHz": 0.334, "highest_NQR_line_MHz": 0.189}}}, "ground_state": {"method": "r²SCAN", "program": "dft", "energy_above_hull_meV_per_atom": 9, "magnetic_order": "none"}, "notes_on_the_results": {"notes": ["At Sc2, a coarser mesh of k-points changes the gradient by 19%.", "At P, S1 and S2, a coarser mesh of k-points may change the gradient by up to a quarter, or by 0.04 × 10²¹ V/m² where it is small.", "Where the asymmetry is near 1, Vzz's sign and axis say little."]}, "run_times": {"this_property": ["r²SCAN single point with electric field gradients, 2 runs (10 atoms): 12 s (1,200 k-points) and 25 s (2,592 k-points) on 16 vCPUs (AMD EPYC)."]}}